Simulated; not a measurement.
{"title": "Diffusion of Ta through OsAl, by Al vacancies", "series": ["Guests in OsAl, on the Al site", "Ta in intermetallic compounds, on a host atom's site"], "method": "Plane-wave PAW DFT in our DFT code, in a neutral periodic cell of the ideal crystal, of fixed size, at 0 K, with no zero-point energy or spin–orbit coupling. The learned potentials PET-MAD-S 1.6 and PET-OMat-S 1.0 proposed starting structures, and give none of the values. r²SCAN relaxed them with quicker settings: a 2×2×2 k-mesh, a smearing of 0.2 eV, coarser grids, larger cores for a host's late metals, and plane waves that fade out around 390 eV. r²SCAN's energies are single points at those structures, on a 5×5×5 mesh (interpolated from a coarser one) with that cutoff at 570 eV and a search for lower electronic and magnetic states, and are extrapolated from a smearing of 0.1 eV to none. PBEsol, RPBE and optB86b-vdW gave single points on the coarse mesh, with spin only where r²SCAN has moments and with those structures stretched to each one's own lattice, and take r²SCAN's correction for the mesh. Tantalum has 13 valence electrons.", "search": "As the barrier was high, each potential led a search of its own. In the one that is kept, the potential found 12 forms and tried 57 paths between them. Over both, r²SCAN made 40 relaxations, screened the saddles that could matter by single points, and made 13 climbing-image elastic bands, from bent starts. No saddle's vibrations were calculated. The search allows one vacancy, within 5.4 Å of the guest, and at most one host atom on a wrong site, so it leaves out clusters of vacancies. This is diffusion through the perfect lattice, while in a real film grain boundaries are often much faster.", "definitions": "The migration barrier is the highest saddle of the lowest path found on which the guest can travel without end, over the defect's lowest form. The pair has to travel as a whole, so the vacancy must also get round the guest, or leave it and come back. A binding energy is positive where the two attract. The activation energies are the highest saddle over the lone guest on its site, with and without the cost of making the vacancy, and hold at low temperature while few guests are paired. But where a vacancy costs less than the binding energy, most guests on these sites are paired in equilibrium, so the one with equilibrium vacancies counts from the pair, and equals the migration barrier. Clusters aren't allowed for. A guest that prefers another sort of site has to pay that difference too. A removed host atom goes to a reservoir at either of two limits. Each is where the host meets that pure element (hexagonal close-packed Os; face-centred cubic Al) or, if that comes first, where the other element's vacancies cost nothing. Each method has its own limits, which are named as in r²SCAN. These are outer bounds, which ignore antisites, the host's other compounds and any that the guest would form. A relaxation volume is by how much the defect would swell a free crystal, and directions are on the conventional cell's three axes.", "known_errors": "Against measurements, the main method's activation energies with equilibrium vacancies, taken at a pure element's chemical potential or midway between the two and not at these records' narrower limits, were 51% off on average (2.25 eV, and at worst 101% too high, for Mo in MoSi₂) for 10 cases in TiC, ZrC, NbC, NiAl, MoSi₂, TiSi₂, CoSi₂ and TiN, and 9 were too high. That misses our mark for the values. The other functionals erred alike. The cell's size and the search's limits explain a part. The rest, which wasn't tested, is probably that real samples are off stoichiometry, and diffuse by clusters of defects or along boundaries. So diffusion in a real film may be many decades faster. The barrier wasn't checked apart from the other terms. In tests, a final mesh 1.6 times as dense moved 9 barriers by 0.01 eV on average (0.4% of their size, and 0.03 eV at most), and 21 vacancies' formation energies by 0.03 eV on average (1.4% of their size, and 0.13 eV at most). Cells of twice the size moved 14 barriers by 0.09 eV on average (3.0% of their size, and 0.39 eV at most), and 12 vacancies' formation energies by 0.07 eV on average (2.3% of their size, and 0.29 eV at most). VASP in our DFT code's place moved 7 barriers by 0.01 eV on average (0.3% of their size, and 0.02 eV at most), and 4 vacancies' formation energies by 0.01 eV on average (0.3% of their size, and 0.02 eV at most). The search can miss a lower path or form. Of 53 routes that a test searched again, twice as hard and with other potentials, 4 ended with a saddle or a resting form over 0.1 eV lower, and 2 with one that much higher, by up to 23% of the barrier. Binding energies are less sure in proportion. The denser mesh moved 7 of them by 0.03 eV on average (9% of their size, and 0.06 eV at most), and the larger cells moved 10 by 0.04 eV (10%, and 0.14 eV at most).", "host": {"name": "OsAl", "structure": "CsCl type", "space_group": "Pm-3m (221)", "r²SCAN lattice constants, Å": [2.998, 2.998, 2.998], "r²SCAN bulk modulus, GPa": 253, "supercell": "108 sites, at least 12.72 Å from their images", "formation energy, eV per atom": {"r²SCAN": -0.44, "PBEsol": -0.35, "RPBE": -0.36, "optB86b-vdW": -0.37}, "r²SCAN mean Bader charges, e": {"Os": -2.29, "Al": 2.29}, "r²SCAN chemical potentials, in eV from the pure elements'": {"Os-rich": {"Os": 0.0, "Al": -0.89}, "Al-rich": {"Os": -0.89, "Al": 0.0}}}, "values": {"migration barrier, eV": {"r²SCAN": 5.22, "PBEsol": 4.97, "RPBE": 4.68, "optB86b-vdW": 4.76}, "vacancy's formation energy, eV": {"against pure Al": {"r²SCAN": 3.09, "PBEsol": 3.01, "RPBE": 2.78, "optB86b-vdW": 2.98}, "Os-rich": {"r²SCAN": 2.2, "PBEsol": 2.31, "RPBE": 2.06, "optB86b-vdW": 2.25}, "Al-rich": {"r²SCAN": 3.09, "PBEsol": 3.01, "RPBE": 2.78, "optB86b-vdW": 2.98}}, "activation energy with equilibrium vacancies, eV": {"Os-rich": {"r²SCAN": 7.44, "PBEsol": 7.26, "RPBE": 6.71, "optB86b-vdW": 6.99}, "Al-rich": {"r²SCAN": 8.33, "PBEsol": 7.96, "RPBE": 7.44, "optB86b-vdW": 7.72}}, "the lone vacancy": "It rebuilds itself, which gains 1.41 eV in r²SCAN with the quicker settings. Empty or shared site: Os. An atom of Os stands on a site of Al.", "binding energy of the lowest pair, eV": {"r²SCAN": -0.02, "PBEsol": 0.02, "RPBE": 0.02, "optB86b-vdW": 0.02}, "activation energy at a fixed concentration of vacancies, eV": {"r²SCAN": 5.24, "PBEsol": 4.95, "RPBE": 4.66, "optB86b-vdW": 4.74}, "the path's highest hop that moves the guest": {"in which": "the guest moves 2.86 Å", "its top over the lowest pair, eV": {"r²SCAN": 5.22, "PBEsol": 4.97, "RPBE": 4.68, "optB86b-vdW": 4.76}}, "directions": "That barrier is for travel in all three dimensions.", "agreement": "r²SCAN, PBEsol, RPBE and optB86b-vdW put the migration barrier from 4.68 to 5.22 eV, a spread of 10% of r²SCAN's value."}, "rates": {"about": "Each is log₁₀ of a rate in s⁻¹, as ν exp(−E/kT) with that functional's energy. ν is 3.6 THz, the frequency in a sine-shaped well of the limiting hop's r²SCAN height, length and mass. That leaves out the entropy and the number of equivalent hops, which can add two or more decades, and an error of 0.1 eV is 0.75 decades at 400 °C.", "one pair's passages over the highest saddle": {"100 °C": {"r²SCAN": -58.0, "PBEsol": -54.6, "RPBE": -50.6, "optB86b-vdW": -51.7}, "400 °C": {"r²SCAN": -26.6, "PBEsol": -24.7, "RPBE": -22.5, "optB86b-vdW": -23.1}, "800 °C": {"r²SCAN": -12.0, "PBEsol": -10.8, "RPBE": -9.4, "optB86b-vdW": -9.8}}}, "the lowest form, in r²SCAN": {"form": "The guest is on a site of Al, 0.08 Å from its centre. Empty or shared site: Os (2.5 Å from the guest). An atom of Os (4.8 Å from the guest) stands on a site of Al.", "guest's nearest atoms' distances, Å": {"Os": [2.63, 2.63, 2.63, 2.66, 2.67, 2.67, 2.67], "Al": [2.94, 2.94, 2.94, 3.04, 3.05, 3.05]}, "guest's Bader charge, e": 1.51, "guest's Bader volume, Å³": 12.5, "guest's moment, μB": 0.0, "relaxation volume, Å³": 3.7, "atoms around the guest (x y z from it, Å)": "Os -1.58 -1.48 1.48; Os 1.48 1.58 1.48; Os 1.48 -1.48 -1.59; Os -1.57 1.57 1.48; Os -1.57 -1.48 -1.57; Os 1.48 1.57 -1.57; Os -1.54 1.54 -1.54; Al -0.05 0.05 2.94; Al 2.94 0.04 -0.04; Al -0.04 -2.94 -0.04; Al -0.05 0.05 -3.04; Al -0.05 3.05 -0.05; Al -3.05 0.05 -0.05"}, "the highest saddle, in r²SCAN": {"on a hop in which": "the guest moves 2.86 Å", "guest's nearest atoms' distances, Å": {"Os": [2.46, 2.47, 2.47, 2.48]}, "guest's Bader charge, e": 1.47, "guest's Bader volume, Å³": 13.7, "guest's moment, μB": 0.0, "relaxation volume, Å³": 5.8, "atoms around the guest (x y z from it, Å)": "Os 1.75 0.00 1.72; Os -1.83 0.00 1.66; Os 1.66 0.00 -1.84; Os -1.74 0.00 -1.78; Al -0.06 1.49 2.99; Al -0.06 -1.49 2.99; Al 3.00 -1.49 -0.09; Al 3.00 1.49 -0.09; Os 1.38 -2.84 1.36; Os 1.38 2.84 1.36; Al -3.11 -1.50 -0.09; Al -3.11 1.50 -0.09; Os -1.48 -2.85 1.36; Os -1.48 2.85 1.36; Al -0.06 -1.50 -3.15; Al -0.06 1.50 -3.15"}, "path": {"about": "Energies here are r²SCAN's with the quicker settings, over form A, which is the lowest with the final ones. These hops can be repeated without end, and each round advances the guest by 1.73 Å along [1 -1 -1] on average.", "forms": {"A": {"energy, eV": 0.0, "form": "The guest is on a site of Al, 0.08 Å from its centre. Empty or shared site: Os (2.5 Å from the guest). An atom of Os (4.8 Å from the guest) stands on a site of Al."}, "B": {"energy, eV": 1.26, "form": "The guest is on a site of Al, 0.04 Å from its centre. Empty site: Al (5.1 Å from the guest)."}, "C": {"energy, eV": 1.31, "form": "The guest is on a site of Al, 0.04 Å from its centre. Empty site: Al (4.2 Å from the guest)."}, "D": {"energy, eV": 1.41, "form": "The guest is on a site of Al, 0.07 Å from its centre. Empty site: Al (2.9 Å from the guest)."}}, "hops": [{"from": "A", "to": "B", "in which": "an atom of Os moves 2.15 Å", "top, eV": 2.08}, {"from": "B", "to": "C", "in which": "an atom of Al moves 3.11 Å", "top, eV": 4.17}, {"from": "C", "to": "D", "in which": "an atom of Al moves 3.09 Å", "top, eV": 4.05}, {"from": "D", "to": "D", "in which": "the guest moves 2.86 Å", "top, eV": 5.34}, {"from": "D", "to": "C", "in which": "an atom of Al moves 3.09 Å", "top, eV": 4.05}, {"from": "C", "to": "B", "in which": "an atom of Al moves 3.11 Å", "top, eV": 4.17}, {"from": "B", "to": "A", "in which": "an atom of Os moves 2.15 Å", "top, eV": 2.08}]}, "run_times": ["r²SCAN relaxation of the perfect supercell, in our DFT code (108 atoms): 31 s on 16 vCPUs (AMD EPYC).", "r²SCAN single points at the full cutoff, on the fine mesh with a search for lower electronic states, and on the coarse mesh, in our DFT code, 6 runs (107 to 108 atoms): 37 to 55 s each on one H100.", "single points in PBEsol, RPBE, optB86b-vdW, in our DFT code, 4 runs (107 to 108 atoms): 10 to 27 s each on one H100.", "relaxations of a reference crystal or molecule in each functional, in our DFT code, 8 runs (1 to 2 atoms): 6 to 24 s each on 8 vCPUs (AMD EPYC).", "a search for forms and paths with the learned potential PET-MAD-S 1.6, which only proposes structures (107 atoms): 891 s on 8 vCPUs (AMD EPYC).", "a stretch of the search for the lowest path, which is many r²SCAN relaxations and elastic bands, in our DFT code, 2 runs (107 atoms): 153 to 164 s each on one H100.", "a search for forms and paths with the learned potential PET-OMat-S 1.0, which only proposes structures (107 atoms): 577 s on 8 vCPUs (Intel Xeon).", "a search for single sites' forms with the learned potential PET-MAD-S 1.6, which only proposes structures, 2 runs (107 to 108 atoms): 48 to 162 s each on 4 vCPUs (Intel Xeon).", "r²SCAN relaxations of one site, in our DFT code, 2 runs (107 to 108 atoms): 82 to 159 s each on 8 vCPUs (AMD EPYC, Intel Xeon Platinum 8488C)."]}